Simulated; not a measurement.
{"formula": "Tl2MgSnCl6", "space_group": "P2_1/c", "property": "Mössbauer parameters", "of": {"nucleus": "119Sn"}, "method": {"name": "r²SCAN+rVV10", "program": "dft", "known_error": "In our tests its isomer shifts missed 27 measured ones by 0.12 mm/s on average, and its splittings were typically a quarter off, and too large for tin(II)."}, "notes": ["The parameters are for atoms at rest. Velocities are for the γ ray of 23.87 keV. The splitting has the sign of eQVzz, for the excited level's tabulated quadrupole moment Q of −132 mb (Stone, IAEA, INDC(NDS)-0833, 2021).", "The isomer shift is against CaSnO₃ or SnO₂, from the density at the nucleus by a straight line that is fitted to the measured shifts of 27 sites. How well it ranks similar crystals hasn't been tested.", "Spin–orbit coupling is left out, which can move the gradients at and beside Tl and Sn. In our tests it moved some heavy elements' by next to nothing, and Bi's in Bi₂Se₃ by over half.", "The remaining notes are on the crystal's structure and ground state.", "Without spin–orbit coupling, the gap in r²SCAN+rVV10 of a halide of Tl or Pb is typically about 10% too narrow.", "With spin–orbit coupling a gap in r²SCAN+rVV10 is usually too narrow, so it needn't be nearer the real one than the gap without."], "values": {"sites": {"Sn": {"isomer_shift_mm_per_s": 4.4, "quadrupole_splitting_mm_per_s": 0.08, "Vzz_1e21_V_per_m2": -0.9, "asymmetry": 0.36, "Vzz_axis": "at 23° to its shortest bond (to Cl)"}}}, "structure": {"cell": {"a": 7.072, "b": 7.446, "c": 12.577, "beta": 124.54}, "sites": [["Tl", "4e", 0.228, 0.0686, 0.7492], ["Mg", "2a", 0, 0, 0], ["Sn", "2d", 0.5, 0, 0.5], ["Cl", "4e", 0.1386, 0.2134, 0.4615], ["Cl", "4e", 0.2549, 0.6807, 0.4616], ["Cl", "4e", 0.3163, 0.0109, 0.2352]], "relaxed_in": "r²SCAN+rVV10", "starting_structure": "a calculated one from the Alexandria database"}, "ground_state": {"method": "r²SCAN+rVV10", "program": "dft", "energy_above_hull_meV_per_atom": 36, "magnetic_order": "none"}, "notes_on_the_results": {"notes": ["By Löwdin's projections, Sn's valence shell holds 1.94 s and 1.28 p electrons, of which the p orbital along the axis of Vzz holds 0.43 electrons, and the two across it 0.42 each on average. These counts move charge from anions to cations, so they compare only between sites with like neighbours, and to about 0.03 electron. In our tests an imbalance of under 0.2 electron followed the gradient poorly. In a few test crystals an s electron was worth about +3.6 mm/s of shift, and a p electron −0.4."]}, "run_times": {"this_property": ["r²SCAN+rVV10 single point with electric field gradients (20 atoms, 72 k-points): 19 s on 16 vCPUs (Intel Xeon).", "r²SCAN+rVV10 single point (20 atoms, 72 k-points): 20 s on 16 vCPUs (Intel Xeon).", "Together these used 10 vCPU-minutes."]}}